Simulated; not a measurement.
{"defect": "interstitial C", "place": "1.2 Å into the amorphous SiO₂ from interface 2, 4H-SiC(1-100) under SiO₂", "stack": "SiO₂ on 4H-SiC(1-100)", "series": ["interstitial C in a stack of SiO₂ on 4H-SiC(1-100), by its depth at interface 2, 4H-SiC(1-100) under SiO₂"], "model": "The clean cell has 265 atoms and is 12.3 × 10.1 Å in the plane. It repeats 13 Å of 4H-SiC and 12 Å of amorphous SiO₂, with no vacuum. In the plane the 4H-SiC has r²SCAN's lattice constant (a = 3.078 Å). The film is one small, fully bonded network of about 2.2 g/cm³, which stands in for the glass. Interface 1 has seven Si–O, four C–Si and three C–O bonds to the film. Interface 2 has seven Si–O, five C–Si and two C–O bonds to the film. The cell is one of 48 networks that were annealed by switching bonds under a model of springs, with four H atoms on chosen sorts of site. The learned potential PET-MAD relaxed the lowest, and r²SCAN chose among eight for a low energy, a clean gap, a small field in the channel and a usual density. The cell was aged until 47 anneals and pushes with PET-MAD proposed nothing that r²SCAN put 0.01 eV lower. r²SCAN then relaxed its atoms and its period. A real interface has many local structures, and this is only one.", "method": "Plane-wave PAW DFT in our DFT code, with waves that fade out about a cutoff of 510 eV and end at 561, the one k-point (¼, ¼, ¼) and 0.01 eV of Gaussian smearing. The meta-GGA r²SCAN and the screened hybrid HSE06 each relaxed all the atoms, at a fixed lattice. The learned potential PET-MAD, which knows no charge, relaxed 72 starts near this site and proposed 26 forms. Rough neutral single points, and then the relaxed states' orbitals, suggested which charges could be stable with the Fermi level between about -1.6 and 4.7 eV on HSE06's scale below. No charge past ±4 was tried, nor past ±2 in a cell that differs from the clean one only by an O atom or an added H. r²SCAN relaxed the likeliest forms, and some that were built by rule, with the charge +4, +3, +2, +1, 0, −1 or −2. In each charge that it held, it also relaxed any new form among the lowest two that another learned potential found from those forms and 32 or more distortions. That search had two rounds, whose starts and forms are counted together, repeats included. The second had more and other distortions, and handed up to twice as many forms to r²SCAN. HSE06 relaxed the lowest of them and further starts, with the charge +2, +1, 0, −1 or −2. Each charge's lowest state was then solved again, in every functional, with a free spin and a search for lower electronic states. A charge counts only if it stays at the defect. Its periodic images are removed by this study's own solution of Komsa and Pasquarello's model, with a Gaussian charge and a fitted dipole between layers of calculated permittivity, lined up at the far atoms. As a check, HSE06 relaxed each state again in a cell of twice the area, without that search. A layer's band edges are calculated apart, in the same functional on a k-mesh, and lined up by the potential at its inner atoms. They are the bulk material's, and lack a thin layer's confinement, though a monolayer's are those of the lone sheet. A crystal's have r²SCAN's shift from spin–orbit coupling, which nothing else has, and a glass's lie in the tails of its bands. No energy has vibrations or temperature.", "known_errors": "Against 10 measured levels of dangling bonds at Si and SiC under SiO₂, HSE06 was 0.58 eV off on average (28% of the gap). That failed our check, as it did no better between like cases than predicting no change. On Si its +1/0 levels were on average 0.31 eV too low (28%), and its 0/−1 levels 0.13 eV too high (12%). On SiC those of a C adatom over a second-layer C, which may not be the measured centre, were 2.01 eV too high (62%). On the hollow site, which was tried afterwards, its +1/0 level was 0.43 eV too low (13%), and its 0/−1 level 0.92 eV too high (28%). Against 46 measured levels of main-group defects in bulk crystals, placed in the middle of such stacks' channels, HSE06 gave a value for 43, and was 0.13 eV off on average (7% of the gap). That missed our marks, but beat predicting no change between like cases. Against 24 measured levels of transition metals placed likewise, HSE06 was 0.18 eV off on average (13% of the gap). That passed our check. Against 9 measured levels in insulators, which are less surely assigned, HSE06 gave a value for 7, and was 0.54 eV off on average (8% of the insulator's calculated gap), mostly too low. That missed our marks, but beat predicting no change between like cases. Against 36 measured valence offsets at insulators, HSE06 was 0.73 eV off on average (36% of their size), mostly too low. That missed our marks, but beat predicting no change between like cases. HSE06's isotropic hyperfine couplings were a median of 22% from 9 measured ones. That missed our marks, but beat predicting no change between like cases. A 4×4 k-mesh moved r²SCAN's formation energies of seven defects by up to 0.03 eV (about 1%) in a stack on Si that is 12 Å wide, and a Si vacancy's by 0.18 eV (about 5%) in one of 11 Å. The search for forms had one round unless the method says two, and it can miss a lower one, above all in a glass. After one round, a harder search put some charge over 0.1 eV lower in r²SCAN in 18 of 70 random defects, by 0.55 eV on average (19% of those formation energies) and up to 1.3. After two, a third round did so in 8 of 50 others, by 0.47 eV on average (23% of those formation energies) and up to 1.0. A state with fewer than two unpaired electrons had our DFT code's light search for lower electronic states, and its standard one lowered none of 180 such states. In 139 defects, VASP's r²SCAN levels on the same structures differed by 0.02 eV on average (0.8% of the first layer's HSE06 gap).", "notes": ["In HSE06 these atoms have left their sites in the clean stack, by up to 2.2 Å: in charge +2, Si7 and O252; in charge +1, 0, −1 and −2, O252. The energies and levels of such a charge include that rearrangement.", "In HSE06's charge +2 the defect's rebonding has left Si33 short of a bond, about 4 Å away and 3.2 Å into the 4H-SiC from interface 2, 4H-SiC(1-100) under SiO₂. A carrier on such an atom counts as staying at the defect, but the place given and the model of the images don't follow it there. ", "In HSE06's charge +1, 0, −1 and −2 one of the stack's own H atoms has left its bond (Si7–H164), which makes another defect. Its energy and levels include that reaction.", "In HSE06's charge +1, 0, −1 and −2 the added atom has displaced one of the stack's own, which leaves C22 as the interstitial. ", "In HSE06's charge +2 the added atom has pushed one of the stack's own over 2 Å away. The place given is the added atom's, and the trap may lie several Å from it.", "A cell of twice the area moves HSE06's energy of charge 0 by -0.16 eV, so the values aren't converged to better than that.", "In charge +2 it lies 1.1 Å into the 4H-SiC from interface 2, 4H-SiC(1-100) under SiO₂.", "At a level outside the gap of 4H-SiC, one of the two charges would in time give its carrier to those bands. It stays at the defect here, since this thin cell's gap is wider or its own atoms hold it."], "conventions": "Edges, levels and orbitals count from each functional's own valence edge of 4H-SiC, where that layer comes nearest to the defect. A formation energy has the Fermi level there, and exchanges atoms with graphite. A solid element has its r²SCAN structure, a dense k-mesh, and no spin unless it's Cr, Mn, Fe, Co or Ni. Atoms keep their numbers in the clean stack. The near atoms' places count from the defect's centre, with z across the layers. Each is at its periodic image nearest that, so a bond may cross the cell's edge. An IAO charge is an atom's charge in our DFT code's intrinsic atomic orbitals. A distortion includes any shift of whole layers against each other, which so small a cell can exaggerate.", "band_edges_eV": {"HSE06": {"4H-SiC": {"valence": 0.0, "conduction": 3.13}, "amorphous SiO₂": {"valence": -2.5, "conduction": 4.98}}, "HISS": {"4H-SiC": {"valence": 0.0, "conduction": 3.67}, "amorphous SiO₂": {"valence": -2.81, "conduction": 5.73}}, "TASK": {"4H-SiC": {"valence": 0.0, "conduction": 2.96}, "amorphous SiO₂": {"valence": -2.3, "conduction": 6.2}}, "r²SCAN": {"4H-SiC": {"valence": 0.0, "conduction": 2.6}, "amorphous SiO₂": {"valence": -2.07, "conduction": 4.29}}, "G₀W₀ from HSE06, in the bulk crystal, on HSE06's scale, with no like correction to the defect's levels": {"known_error": "G₀W₀'s edges aren't shown to be better than the hybrids'. It has no vertex terms or vibrations, its gap of Si is 1.41 eV, or 26% over the 1.12 measured at room temperature, and a start from r²SCAN made seven crystals' gaps 6 to 15% narrower.", "4H-SiC": {"valence": -0.68, "conduction": 3.01}}}, "lowest held charges as the Fermi level rises through the gap of 4H-SiC": {"HSE06": ["+2", "+1", "0", "−1"], "HISS": ["+2", "+1", "0", "−1"], "TASK": ["+1", "0", "−1", "−2"], "r²SCAN": ["+1", "0", "−1"]}, "charge_transition_levels": [{"charges": "+2/+1", "eV": {"HSE06": 0.13, "HISS": 0.15, "TASK": -0.39, "r²SCAN": -0.23}, "against 4H-SiC": {"in the gap": ["HSE06", "HISS"], "under the valence edge": ["TASK", "r²SCAN"]}, "in_HSE06": {"both_charges_can_be_the_lowest": true, "mass_weighted_distortion_angstrom_root_u": 21.1, "note": "The two charges differ in their bonds, so the distortion and any relaxation energy include that rebonding, which may have a barrier.", "from the edges of 4H-SiC, eV": {"over_valence": 0.13, "under_conduction": 3.0}, "from the edges of amorphous SiO₂, eV": {"over_valence": 2.63, "under_conduction": 4.84}, "eV in a cell of twice the area": 0.02}}, {"charges": "+1/0", "eV": {"HSE06": 1.26, "HISS": 1.71, "TASK": 0.91, "r²SCAN": 0.87}, "against 4H-SiC": {"in the gap": ["HSE06", "HISS", "TASK", "r²SCAN"]}, "in_HSE06": {"both_charges_can_be_the_lowest": true, "mass_weighted_distortion_angstrom_root_u": 1.8, "from the edges of 4H-SiC, eV": {"over_valence": 1.26, "under_conduction": 1.88}, "from the edges of amorphous SiO₂, eV": {"over_valence": 3.76, "under_conduction": 3.72}, "at the fixed atoms of charge +1": {"vertical_level_eV": 1.87, "relaxation_energy_eV": 0.61}, "at the fixed atoms of charge 0": {"vertical_level_eV": 0.51, "relaxation_energy_eV": 0.75}, "eV in a cell of twice the area": 1.23}}, {"charges": "0/−1", "eV": {"HSE06": 1.76, "HISS": 2.0, "TASK": 1.33, "r²SCAN": 1.31}, "against 4H-SiC": {"in the gap": ["HSE06", "HISS", "TASK", "r²SCAN"]}, "in_HSE06": {"both_charges_can_be_the_lowest": true, "mass_weighted_distortion_angstrom_root_u": 2.2, "from the edges of 4H-SiC, eV": {"over_valence": 1.76, "under_conduction": 1.37}, "from the edges of amorphous SiO₂, eV": {"over_valence": 4.26, "under_conduction": 3.22}, "at the fixed atoms of charge 0": {"vertical_level_eV": 2.83, "relaxation_energy_eV": 1.06}, "at the fixed atoms of charge −1": {"vertical_level_eV": 1.24, "relaxation_energy_eV": 0.52}, "eV in a cell of twice the area": 1.77}}, {"charges": "−1/−2", "eV": {"HSE06": 3.16, "HISS": 3.74, "TASK": 2.85, "r²SCAN": 2.77}, "against 4H-SiC": {"over the conduction edge": ["HSE06", "HISS", "r²SCAN"], "in the gap": ["TASK"]}, "in_HSE06": {"both_charges_can_be_the_lowest": true, "mass_weighted_distortion_angstrom_root_u": 4.8, "note": "The two charges differ in their bonds, so the distortion and any relaxation energy include that rebonding, which may have a barrier.", "from the edges of 4H-SiC, eV": {"over_valence": 3.16, "under_conduction": -0.03}, "from the edges of amorphous SiO₂, eV": {"over_valence": 5.66, "under_conduction": 1.81}, "at the fixed atoms of charge −2": {"vertical_level_eV": 1.98, "relaxation_energy_eV": 1.19}, "eV in a cell of twice the area": 3.36}}], "U = E(q+1) + E(q−1) − 2E(q), in eV, by q": {"+1": {"HSE06": 1.13, "HISS": 1.57, "TASK": 1.3, "r²SCAN": 1.1}, "0": {"HSE06": 0.5, "HISS": 0.28, "TASK": 0.42, "r²SCAN": 0.44}, "−1": {"HSE06": 1.4, "HISS": 1.75, "TASK": 1.51, "r²SCAN": 1.46}}, "charge_states": [{"charge": "+2", "formation_energy_eV": {"HSE06": 1.22, "HISS": 0.84, "r²SCAN": 1.88}, "in_HSE06": {"net_spin_moment_mu_B": 0, "atoms": [{"atom": "C266", "bonds_angstrom": {"C22": 1.559, "Si21": 1.895, "Si38": 1.942, "Si4": 1.97}, "bond_angles_degrees": [92.4, 105.2, 106.0, 108.2, 120.8, 121.7], "iao_charge": -0.79}, {"atom": "Si4", "bonds_angstrom": {"O213": 1.646, "C6": 1.872, "C16": 1.901, "C266": 1.97}, "bond_angles_degrees": [101.2, 104.2, 109.0, 111.7, 112.9, 118.0], "iao_charge": 1.27, "iao_charge_in_the_clean_stack": 1.28}, {"atom": "C22", "bonds_angstrom": {"C8": 1.368, "C266": 1.559, "C10": 1.567}, "bond_angles_degrees": [117.7, 119.8, 122.5], "iao_charge": 0.03, "iao_charge_in_the_clean_stack": -1.09}, {"atom": "Si7", "bonds_angstrom": {"H164": 1.449, "O252": 1.589, "O240": 1.783, "C10": 1.952}, "bond_angles_degrees": [86.3, 104.2, 109.3, 113.9, 119.3, 121.8], "iao_charge": 1.38, "iao_charge_in_the_clean_stack": 0.9}, {"atom": "C8", "bonds_angstrom": {"C22": 1.368, "Si23": 1.863, "Si11": 1.873}, "bond_angles_degrees": [110.8, 117.6, 124.3], "iao_charge": -0.59, "iao_charge_in_the_clean_stack": -0.58}, {"atom": "O252", "bonds_angstrom": {"Si7": 1.589, "Si168": 1.654}, "bond_angles_degrees": [154.6], "iao_charge": -0.88, "iao_charge_in_the_clean_stack": -0.66}, {"atom": "C10", "bonds_angstrom": {"C22": 1.567, "Si7": 1.952, "Si9": 1.979, "Si1": 1.979}, "bond_angles_degrees": [83.1, 95.7, 102.4, 109.8, 123.8, 124.9], "iao_charge": -0.81, "iao_charge_in_the_clean_stack": -1.08}, {"atom": "Si33", "bonds_angstrom": {"C54": 1.818, "C35": 1.826, "C42": 1.826}, "bond_angles_degrees": [113.0, 115.9, 117.6], "iao_charge": 1.12, "iao_charge_in_the_clean_stack": 1.05}], "new_bonds_angstrom": {"Si4–C266": 1.97, "Si7–O240": 1.78, "Si7–O252": 1.59, "C8–C22": 1.37, "C10–C22": 1.57, "Si21–C266": 1.9, "C22–C266": 1.56, "Si38–C266": 1.94}, "broken_bonds_angstrom": {"Si4–C22": 3.07, "Si7–C8": 3.25, "Si7–C22": 2.62, "C8–O252": 2.64, "C10–Si33": 2.62, "Si21–C22": 3.02, "C22–Si38": 2.54}, "largest_move_of_a_host_atom_angstrom": {"within 5 Å": 2.09, "beyond": 0.61}, "included_correction_for_periodic_images_eV": 0.42, "near_atoms_angstrom": {"C266": [0.08, 0.07, -0.14], "C22": [1.43, 0.82, -0.37], "Si21": [0.0, -1.82, -0.05], "Si38": [-0.06, 0.7, 1.69], "Si4": [-1.54, 0.61, -1.11], "C8": [1.51, 2.18, -0.42], "C10": [2.76, 0.0, -0.56], "O224": [0.02, -2.53, -1.53], "C54": [1.49, 0.05, 2.56], "C31": [-1.57, -2.42, 0.78], "C48": [-1.59, 0.06, 2.53], "C32": [1.51, -2.48, 0.83], "C6": [-1.38, 2.47, -1.09], "C40": [-0.05, 2.58, 1.77], "C16": [-3.14, 0.04, -0.24], "Si23": [-0.02, 3.16, 0.0], "O213": [-1.73, 0.1, -2.66], "Si9": [2.98, -1.92, -0.14], "O252": [1.84, 1.29, -2.88], "Si33": [3.03, 0.78, 1.92], "Si7": [2.69, -0.01, -2.51], "Si168": [0.49, 2.09, -3.4], "H164": [2.31, -1.19, -3.26], "Si11": [3.06, 3.17, -0.03], "C35": [3.09, 2.6, 1.76], "Si1": [4.53, 0.84, -0.87], "O240": [4.47, 0.11, -2.46], "C42": [4.58, 0.07, 2.56]}}, "change of HSE06's formation energy in a cell of twice the area, eV": -0.02, "higher_forms_without_the_electronic_search": {"r²SCAN": [{"eV_higher": 0.33, "net_spin_moment_mu_B": 0, "new_bonds_angstrom": {"Si4–C266": 1.84, "Si7–O252": 1.66, "Si7–C266": 1.86, "Si21–C266": 1.85, "C22–H164": 1.1, "C22–O213": 1.26, "Si38–C266": 1.89}, "broken_bonds_angstrom": {"Si4–O213": 2.73, "Si7–C22": 3.62, "Si7–H164": 3.58, "C8–O252": 2.59, "Si21–C22": 3.43, "C22–Si38": 4.65}}, {"eV_higher": 0.54, "net_spin_moment_mu_B": 0, "new_bonds_angstrom": {"Si4–C266": 1.95, "Si7–O241": 1.76, "Si7–O252": 1.78, "C8–C22": 1.62, "C10–C22": 1.64, "Si21–C266": 1.89, "C22–C266": 1.62, "Si38–C266": 1.94}, "broken_bonds_angstrom": {"Si4–C22": 3.06, "Si7–C8": 2.48, "Si7–C10": 2.8, "Si21–C22": 2.95, "C22–Si38": 2.83}}, {"eV_higher": 0.85, "net_spin_moment_mu_B": 0, "new_bonds_angstrom": {"Si4–C266": 1.92, "Si7–C266": 1.79, "C8–C22": 1.44, "Si21–C266": 1.88, "C22–H164": 1.09, "C22–Si168": 1.9, "Si23–O252": 1.66, "Si38–C266": 1.97}, "broken_bonds_angstrom": {"Si4–C22": 3.69, "Si7–H164": 2.34, "C8–Si23": 2.72, "Si21–C22": 4.49, "C22–Si38": 4.44, "Si168–O252": 2.56}}, {"eV_higher": 1.37, "net_spin_moment_mu_B": 0, "new_bonds_angstrom": {"Si4–C266": 1.99, "Si7–O252": 1.86, "C8–C22": 1.52, "Si21–C266": 1.92, "C22–C266": 1.41, "Si38–C266": 1.9}, "broken_bonds_angstrom": {"Si4–C22": 2.65, "Si7–C8": 2.36, "Si21–C22": 2.87, "C22–Si38": 2.65}}, {"eV_higher": 1.44, "net_spin_moment_mu_B": 0, "new_bonds_angstrom": {"Si7–O252": 1.76, "Si21–C266": 1.82, "C22–H164": 1.09, "C22–C266": 1.42, "Si38–C266": 1.91}, "broken_bonds_angstrom": {"Si7–H164": 2.49, "Si21–C22": 2.57, "C22–Si38": 3.08}}, {"eV_higher": 1.72, "net_spin_moment_mu_B": 0, "new_bonds_angstrom": {"C6–C22": 1.49, "Si7–C266": 1.95, "Si21–C266": 1.94, "C22–C266": 1.44, "Si38–C266": 1.89}, "broken_bonds_angstrom": {"Si4–C6": 2.6, "Si7–C22": 2.56, "Si21–C22": 2.99, "C22–Si38": 2.79}}, {"eV_higher": 2.11, "net_spin_moment_mu_B": 0, "new_bonds_angstrom": {"Si21–C266": 1.9, "C22–C266": 1.28, "Si38–C266": 1.9}, "broken_bonds_angstrom": {"Si21–C22": 2.57, "C22–Si38": 2.92}}, {"eV_higher": 2.16, "net_spin_moment_mu_B": 0, "new_bonds_angstrom": {"Si4–C266": 1.79, "C22–C266": 1.26}, "broken_bonds_angstrom": {"Si4–C22": 2.93}}, {"eV_higher": 2.69, "net_spin_moment_mu_B": 0, "new_bonds_angstrom": {"Si37–C266": 1.87, "Si38–C266": 1.9, "C48–C266": 1.27}, "broken_bonds_angstrom": {"Si37–C48": 2.68, "Si38–C48": 2.58}}, {"eV_higher": 2.74, "net_spin_moment_mu_B": 0, "new_bonds_angstrom": {"Si4–C266": 1.96, "C22–C266": 1.27, "Si38–C266": 1.96}, "broken_bonds_angstrom": {"Si4–C22": 2.63, "C22–Si38": 2.83}}, {"eV_higher": 3.8, "net_spin_moment_mu_B": 0, "new_bonds_angstrom": {"C31–C266": 1.47, "Si46–C52": 2.26, "Si46–C266": 1.72, "C48–C266": 1.43}, "broken_bonds_angstrom": {"Si46–C48": 2.81}}, {"eV_higher": 3.94, "net_spin_moment_mu_B": 0, "new_bonds_angstrom": {"Si7–Si21": 2.56, "Si21–C266": 1.72, "C22–C266": 1.45, "C31–C266": 1.39}, "broken_bonds_angstrom": {"Si21–C31": 2.85}}]}}, {"charge": "+1", "formation_energy_eV": {"HSE06": 1.35, "HISS": 0.98, "r²SCAN": 1.65}, "in_HSE06": {"net_spin_moment_mu_B": 1, "atoms": [{"atom": "C266", "bonds_angstrom": {"Si4": 1.837, "Si21": 1.853, "Si7": 1.877, "Si38": 1.888}, "bond_angles_degrees": [106.0, 107.0, 108.2, 109.7, 109.9, 115.5], "iao_charge": -1.11}, {"atom": "C8", "bonds_angstrom": {"Si23": 1.812, "Si11": 1.813, "Si7": 1.823}, "bond_angles_degrees": [111.8, 118.6, 119.2], "iao_charge": -0.88, "iao_charge_in_the_clean_stack": -0.58}, {"atom": "Si4", "bonds_angstrom": {"C266": 1.837, "C16": 1.848, "C6": 1.889, "C22": 1.914}, "bond_angles_degrees": [99.6, 104.9, 108.5, 108.9, 114.8, 118.8], "iao_charge": 1.05, "iao_charge_in_the_clean_stack": 1.28}, {"atom": "O213", "bonds_angstrom": {"C22": 1.251, "Si191": 1.737}, "bond_angles_degrees": [116.0], "iao_charge": -0.4, "iao_charge_in_the_clean_stack": -0.89}, {"atom": "Si7", "bonds_angstrom": {"O252": 1.669, "C8": 1.823, "C266": 1.877, "C10": 1.883}, "bond_angles_degrees": [97.3, 105.5, 106.6, 107.1, 112.6, 127.3], "iao_charge": 1.3, "iao_charge_in_the_clean_stack": 0.9}, {"atom": "C22", "bonds_angstrom": {"H164": 1.097, "O213": 1.251, "Si4": 1.914}, "bond_angles_degrees": [118.2, 118.4, 123.3], "iao_charge": 0.06, "iao_charge_in_the_clean_stack": -1.09}, {"atom": "H164", "bonds_angstrom": {"C22": 1.097}, "iao_charge": 0.21, "iao_charge_in_the_clean_stack": -0.08}, {"atom": "O252", "bonds_angstrom": {"Si168": 1.643, "Si7": 1.669}, "bond_angles_degrees": [129.2], "iao_charge": -0.88, "iao_charge_in_the_clean_stack": -0.66}], "new_bonds_angstrom": {"Si4–C266": 1.84, "Si7–O252": 1.67, "Si7–C266": 1.88, "Si21–C266": 1.85, "C22–H164": 1.1, "C22–O213": 1.25, "Si38–C266": 1.89}, "broken_bonds_angstrom": {"Si4–O213": 2.74, "Si7–C22": 3.59, "Si7–H164": 3.55, "C8–O252": 2.62, "Si21–C22": 3.42, "C22–Si38": 4.64}, "largest_move_of_a_host_atom_angstrom": {"within 5 Å": 2.87, "beyond": 0.92}, "hirshfeld_spins": {"C8": 0.57}, "hyperfine_couplings_MHz": [{"atom": "C8", "isotope": "C-13", "isotropic": 79.0, "principal_values": [14.9, 15.1, 207.1]}, {"atom": "C35", "isotope": "C-13", "isotropic": 25.9, "principal_values": [20.2, 20.3, 37.3]}, {"atom": "Si23", "isotope": "Si-29", "isotropic": 32.8, "principal_values": [31.5, 32.1, 34.7]}, {"atom": "Si11", "isotope": "Si-29", "isotropic": 32.6, "principal_values": [31.2, 32.2, 34.3]}], "localised_orbitals": [{"eV": 1.52, "spin": "down", "filling": 0.0, "share_on_the_near_atoms": 0.68, "largest_shares": {"C22": 0.41, "O213": 0.16, "C8": 0.09, "H164": 0.06}}, {"eV": 1.88, "spin": "down", "filling": 0.0, "share_on_the_near_atoms": 0.71, "largest_shares": {"C8": 0.45, "C22": 0.09}}], "included_correction_for_periodic_images_eV": 0.1, "near_atoms_angstrom": {"C266": [0.0, 0.0, -0.02], "Si4": [-1.55, 0.6, -0.81], "Si21": [0.01, -1.85, 0.03], "Si38": [-0.01, 0.69, 1.74], "Si7": [1.46, 0.79, -0.91], "O252": [1.02, 0.84, -2.52], "O224": [0.0, -2.49, -1.49], "C22": [-1.58, -0.23, -2.53], "C48": [-1.56, 0.06, 2.57], "C54": [1.54, 0.06, 2.59], "C31": [-1.57, -2.45, 0.84], "C32": [1.55, -2.45, 0.84], "C10": [3.02, 0.04, -0.18], "C6": [-1.42, 2.47, -1.03], "C8": [1.56, 2.58, -0.63], "C40": [-0.01, 2.58, 1.74], "H164": [-0.91, -1.05, -2.81], "C16": [-3.17, 0.01, -0.15], "Si23": [0.0, 3.26, -0.01], "Si168": [0.2, 2.02, -3.33], "O213": [-2.34, 0.24, -3.4], "Si11": [3.12, 3.28, -0.03], "Si191": [-1.69, 0.37, -5.0]}}, "change of HSE06's formation energy in a cell of twice the area, eV": -0.13, "higher_forms_without_the_electronic_search": {"r²SCAN": [{"eV_higher": 0.69, "net_spin_moment_mu_B": 1, "new_bonds_angstrom": {"Si4–C266": 1.92, "Si7–C266": 1.81, "C8–C22": 1.47, "Si21–C266": 1.87, "C22–H164": 1.09, "C22–Si168": 1.87, "Si23–O252": 1.65, "Si38–C266": 1.93}, "broken_bonds_angstrom": {"Si4–C22": 3.67, "Si7–H164": 2.39, "C8–Si23": 2.66, "Si21–C22": 4.45, "C22–Si38": 4.45, "Si168–O252": 2.53}}, {"eV_higher": 1.0, "net_spin_moment_mu_B": 1, "new_bonds_angstrom": {"Si7–O252": 1.62, "Si21–C266": 1.82, "C22–H164": 1.1, "C22–C266": 1.4, "Si38–C266": 1.9}, "broken_bonds_angstrom": {"Si7–H164": 2.46, "C8–O252": 2.6, "Si21–C22": 2.56, "C22–Si38": 3.05}}, {"eV_higher": 1.19, "net_spin_moment_mu_B": 1, "new_bonds_angstrom": {"Si4–C266": 1.87, "Si7–O252": 1.76, "Si7–C266": 1.81, "Si21–C266": 1.85, "C22–H164": 1.09, "C22–O213": 1.36, "Si38–C266": 1.91}, "broken_bonds_angstrom": {"Si4–O213": 2.71, "Si7–C22": 3.63, "Si7–H164": 3.57, "Si21–C22": 3.38, "C22–Si38": 4.6}}, {"eV_higher": 1.24, "net_spin_moment_mu_B": 1, "new_bonds_angstrom": {"Si7–O252": 1.84, "Si21–C266": 1.81, "C22–H164": 1.09, "C22–C266": 1.51, "Si38–C266": 1.86}, "broken_bonds_angstrom": {"Si7–H164": 2.46, "Si21–C22": 2.59, "C22–Si38": 3.15}}, {"eV_higher": 1.38, "net_spin_moment_mu_B": 1, "new_bonds_angstrom": {"Si4–C266": 1.95, "Si7–O240": 1.79, "Si7–O252": 1.6, "C8–C22": 1.38, "C10–C22": 1.55, "Si21–C266": 1.89, "C22–C266": 1.56, "Si38–C266": 1.95}, "broken_bonds_angstrom": {"Si4–C22": 3.05, "Si7–C8": 3.32, "Si7–C22": 2.66, "C8–O252": 2.71, "C10–Si33": 2.8, "Si21–C22": 2.99, "C22–Si38": 2.56}}, {"eV_higher": 2.06, "net_spin_moment_mu_B": 1, "new_bonds_angstrom": {"C6–C22": 1.54, "Si7–C266": 1.87, "Si21–C266": 1.91, "C22–C266": 1.49, "Si38–C266": 1.87}, "broken_bonds_angstrom": {"Si4–C6": 2.55, "Si7–C22": 2.47, "Si21–C22": 2.99, "C22–Si38": 2.8}}, {"eV_higher": 2.16, "net_spin_moment_mu_B": 1, "new_bonds_angstrom": {"Si4–C266": 1.89, "Si7–O252": 1.9, "C8–C22": 1.55, "Si21–C266": 1.89, "C22–C266": 1.45, "Si38–C266": 1.87}, "broken_bonds_angstrom": {"Si4–C22": 2.49, "Si7–C8": 2.32, "Si21–C22": 2.88, "C22–Si38": 2.65}}, {"eV_higher": 2.43, "net_spin_moment_mu_B": 1, "new_bonds_angstrom": {"Si21–C266": 1.87, "C22–C266": 1.34, "Si38–C266": 1.83}, "broken_bonds_angstrom": {"Si21–C22": 2.54, "C22–Si38": 2.95}}, {"eV_higher": 2.48, "net_spin_moment_mu_B": 1, "new_bonds_angstrom": {"Si7–C266": 1.95, "Si21–C266": 1.88, "C22–C266": 1.34, "Si38–C266": 1.89}, "broken_bonds_angstrom": {"Si21–C22": 2.6, "C22–Si38": 2.91}}, {"eV_higher": 2.8, "net_spin_moment_mu_B": 1, "new_bonds_angstrom": {"Si7–C266": 1.9, "C22–C266": 1.33, "Si38–C266": 1.8}, "broken_bonds_angstrom": {"Si7–C22": 2.41, "C22–Si38": 2.95}}, {"eV_higher": 4.47, "net_spin_moment_mu_B": 1, "new_bonds_angstrom": {"Si7–Si21": 2.52, "Si21–C266": 1.75, "C22–C266": 1.48, "C31–C266": 1.44}, "broken_bonds_angstrom": {"Si21–C22": 2.33, "Si21–C31": 2.89}}]}}, {"charge": "0", "formation_energy_eV": {"HSE06": 2.61, "HISS": 2.69, "r²SCAN": 2.52}, "in_HSE06": {"net_spin_moment_mu_B": 0, "atoms": [{"atom": "C266", "bonds_angstrom": {"Si4": 1.832, "Si21": 1.845, "Si38": 1.87, "Si7": 1.903}, "bond_angles_degrees": [106.2, 106.3, 106.8, 109.7, 110.7, 116.6], "iao_charge": -1.11}, {"atom": "Si4", "bonds_angstrom": {"C266": 1.832, "C16": 1.857, "C6": 1.889, "C22": 1.905}, "bond_angles_degrees": [100.3, 104.5, 109.0, 109.0, 114.3, 118.6], "iao_charge": 1.04, "iao_charge_in_the_clean_stack": 1.28}, {"atom": "O213", "bonds_angstrom": {"C22": 1.257, "Si191": 1.721}, "bond_angles_degrees": [116.6], "iao_charge": -0.42, "iao_charge_in_the_clean_stack": -0.89}, {"atom": "Si7", "bonds_angstrom": {"O252": 1.692, "C8": 1.782, "C266": 1.903, "C10": 1.911}, "bond_angles_degrees": [98.7, 100.4, 104.6, 110.3, 117.0, 126.4], "iao_charge": 1.25, "iao_charge_in_the_clean_stack": 0.9}, {"atom": "C22", "bonds_angstrom": {"H164": 1.094, "O213": 1.257, "Si4": 1.905}, "bond_angles_degrees": [117.5, 118.6, 123.9], "iao_charge": 0.05, "iao_charge_in_the_clean_stack": -1.09}, {"atom": "H164", "bonds_angstrom": {"C22": 1.094}, "iao_charge": 0.22, "iao_charge_in_the_clean_stack": -0.08}, {"atom": "C8", "bonds_angstrom": {"Si23": 1.778, "Si7": 1.782, "Si11": 1.783}, "bond_angles_degrees": [108.6, 113.3, 114.9], "iao_charge": -1.22, "iao_charge_in_the_clean_stack": -0.58}, {"atom": "O252", "bonds_angstrom": {"Si168": 1.654, "Si7": 1.692}, "bond_angles_degrees": [118.0], "iao_charge": -0.88, "iao_charge_in_the_clean_stack": -0.66}], "new_bonds_angstrom": {"Si4–C266": 1.83, "Si7–O252": 1.69, "Si7–C266": 1.9, "Si21–C266": 1.85, "C22–H164": 1.09, "C22–O213": 1.26, "Si38–C266": 1.87}, "broken_bonds_angstrom": {"Si4–O213": 2.72, "Si7–C22": 3.54, "Si7–H164": 3.55, "C8–O252": 2.64, "Si21–C22": 3.39, "C22–Si38": 4.61}, "largest_move_of_a_host_atom_angstrom": {"within 5 Å": 2.83, "beyond": 0.87}, "localised_orbitals": [{"eV": 0.72, "spin": "both", "filling": 1.0, "share_on_the_near_atoms": 0.7, "largest_shares": {"C8": 0.52}}], "included_correction_for_periodic_images_eV": -0.01, "near_atoms_angstrom": {"C266": [0.0, 0.0, 0.0], "Si4": [-1.54, 0.6, -0.8], "Si21": [0.0, -1.84, 0.03], "Si38": [-0.01, 0.69, 1.74], "Si7": [1.44, 0.84, -0.92], "O252": [0.9, 0.7, -2.52], "O224": [-0.01, -2.49, -1.47], "C22": [-1.54, -0.23, -2.51], "C54": [1.54, 0.06, 2.59], "C10": [3.01, 0.04, -0.18], "C48": [-1.57, 0.06, 2.58], "C32": [1.55, -2.46, 0.85], "C6": [-1.42, 2.47, -1.02], "C31": [-1.57, -2.45, 0.84], "C40": [-0.02, 2.58, 1.73], "H164": [-0.9, -1.07, -2.78], "C8": [1.54, 2.61, -0.82], "C16": [-3.17, 0.01, -0.14], "Si23": [0.06, 3.22, -0.05], "Si168": [0.25, 2.04, -3.23], "O213": [-2.29, 0.26, -3.39], "Si11": [3.04, 3.24, -0.07], "Si191": [-1.63, 0.42, -4.97]}}, "change of HSE06's formation energy in a cell of twice the area, eV": -0.16, "higher_forms_without_the_electronic_search": {"r²SCAN": [{"eV_higher": 0.23, "net_spin_moment_mu_B": 0, "new_bonds_angstrom": {"Si4–C266": 1.9, "Si7–C266": 1.86, "Si21–C266": 1.85, "C22–H164": 1.09, "C22–Si168": 1.82, "C22–O252": 1.5, "Si38–C266": 1.93}, "broken_bonds_angstrom": {"Si4–C22": 3.58, "Si7–H164": 2.56, "Si21–C22": 4.42, "C22–Si38": 4.59, "Si168–O252": 2.34}}, {"eV_higher": 0.33, "net_spin_moment_mu_B": 0, "new_bonds_angstrom": {"Si4–C266": 1.9, "Si7–C266": 1.83, "C8–C22": 1.54, "Si21–C266": 1.85, "C22–H164": 1.08, "C22–Si168": 1.84, "Si23–O252": 1.62, "Si38–C266": 1.9}, "broken_bonds_angstrom": {"Si4–C22": 3.65, "Si7–H164": 2.48, "C8–Si23": 2.57, "Si21–C22": 4.41, "C22–Si38": 4.44, "Si168–O252": 2.51}}, {"eV_higher": 0.58, "net_spin_moment_mu_B": 0, "new_bonds_angstrom": {"Si7–C266": 1.82, "Si21–C266": 1.8, "C22–H164": 1.08, "C22–C266": 1.6, "Si38–C266": 1.82}, "broken_bonds_angstrom": {"Si7–H164": 2.47, "Si21–C22": 2.63, "C22–Si38": 3.23}}, {"eV_higher": 0.76, "net_spin_moment_mu_B": 0, "new_bonds_angstrom": {"Si7–O252": 1.65, "Si7–C266": 2.03, "Si21–C266": 1.86, "C22–H164": 1.08, "C22–C266": 1.39, "Si38–C266": 1.92}, "broken_bonds_angstrom": {"Si7–C22": 2.38, "Si7–H164": 2.75, "C8–O252": 2.61, "Si21–C22": 2.4, "C22–Si38": 3.09}}, {"eV_higher": 1.58, "net_spin_moment_mu_B": 0, "new_bonds_angstrom": {"Si4–C266": 1.87, "Si7–C266": 1.91, "Si21–C266": 1.85, "C22–H164": 1.08, "C22–O241": 1.65, "Si38–C266": 1.89}, "broken_bonds_angstrom": {"Si4–C22": 3.65, "Si7–H164": 2.59, "Si21–C22": 3.86, "C22–Si38": 4.78}}, {"eV_higher": 2.29, "net_spin_moment_mu_B": 0, "new_bonds_angstrom": {"C6–C22": 1.63, "Si7–C266": 1.83, "Si21–C266": 1.87, "C22–C266": 1.58, "Si38–C266": 1.85}, "broken_bonds_angstrom": {"Si4–C6": 2.4, "Si21–C22": 3.06, "C22–Si38": 2.94}}, {"eV_higher": 2.43, "net_spin_moment_mu_B": 2, "new_bonds_angstrom": {"Si21–C266": 1.82, "C22–C266": 1.42, "Si38–C266": 1.8}, "broken_bonds_angstrom": {"Si21–C22": 2.5, "C22–Si38": 3.02}}, {"eV_higher": 2.7, "net_spin_moment_mu_B": 0, "new_bonds_angstrom": {"Si4–C266": 1.85, "Si7–O252": 1.91, "C8–C22": 1.65, "Si21–C266": 1.86, "C22–C266": 1.51, "Si38–C266": 1.86}, "broken_bonds_angstrom": {"Si21–C22": 2.95, "C22–Si38": 2.81}}, {"eV_higher": 2.75, "net_spin_moment_mu_B": 0, "new_bonds_angstrom": {"Si4–C266": 1.91, "Si21–C266": 1.85, "C22–C266": 1.42, "Si38–C266": 1.86}, "broken_bonds_angstrom": {"Si21–C22": 2.66, "C22–Si38": 2.94}}, {"eV_higher": 2.78, "net_spin_moment_mu_B": 2, "new_bonds_angstrom": {"Si21–C266": 1.8, "C22–H164": 1.09, "C22–C266": 1.5, "Si38–C266": 1.83}, "broken_bonds_angstrom": {"Si7–H164": 2.41, "Si21–C22": 2.6, "C22–Si38": 3.11}}, {"eV_higher": 2.94, "net_spin_moment_mu_B": 0, "new_bonds_angstrom": {"Si4–C266": 1.76, "Si21–C266": 1.92, "C22–C266": 1.41}, "broken_bonds_angstrom": {"Si4–C22": 2.81}}, {"eV_higher": 3.07, "net_spin_moment_mu_B": 0, "new_bonds_angstrom": {"Si4–C266": 1.98, "C22–C266": 1.39, "Si38–C266": 1.75}, "broken_bonds_angstrom": {"C22–Si38": 2.96}}, {"eV_higher": 4.77, "net_spin_moment_mu_B": 0, "new_bonds_angstrom": {"Si21–C266": 2.1, "C31–C266": 1.73, "Si38–C266": 2.07, "Si46–C266": 1.7, "C48–C266": 1.54}, "broken_bonds_angstrom": {"Si46–C48": 2.65}}]}}, {"charge": "−1", "formation_energy_eV": {"HSE06": 4.37, "HISS": 4.69, "r²SCAN": 3.83}, "in_HSE06": {"net_spin_moment_mu_B": 1, "atoms": [{"atom": "C266", "bonds_angstrom": {"Si21": 1.843, "Si4": 1.858, "Si38": 1.872, "Si7": 1.914}, "bond_angles_degrees": [106.4, 106.9, 107.9, 108.4, 109.9, 116.9], "iao_charge": -1.1}, {"atom": "C22", "bonds_angstrom": {"H164": 1.084, "O213": 1.356, "Si4": 1.825}, "bond_angles_degrees": [116.8, 119.9, 123.2], "iao_charge": -0.29, "iao_charge_in_the_clean_stack": -1.09}, {"atom": "Si4", "bonds_angstrom": {"C22": 1.825, "C266": 1.858, "C16": 1.878, "C6": 1.9}, "bond_angles_degrees": [102.7, 105.9, 106.1, 112.4, 113.1, 116.7], "iao_charge": 1.04, "iao_charge_in_the_clean_stack": 1.28}, {"atom": "O213", "bonds_angstrom": {"C22": 1.356, "Si191": 1.636}, "bond_angles_degrees": [109.3], "iao_charge": -0.59, "iao_charge_in_the_clean_stack": -0.89}, {"atom": "Si7", "bonds_angstrom": {"O252": 1.665, "C8": 1.779, "C266": 1.914, "C10": 1.916}, "bond_angles_degrees": [99.8, 104.0, 106.0, 110.0, 115.1, 122.5], "iao_charge": 1.27, "iao_charge_in_the_clean_stack": 0.9}, {"atom": "H164", "bonds_angstrom": {"C22": 1.084}, "iao_charge": 0.18, "iao_charge_in_the_clean_stack": -0.08}, {"atom": "C8", "bonds_angstrom": {"Si11": 1.761, "Si23": 1.764, "Si7": 1.779}, "bond_angles_degrees": [109.8, 115.5, 115.8], "iao_charge": -1.25, "iao_charge_in_the_clean_stack": -0.58}, {"atom": "O252", "bonds_angstrom": {"Si168": 1.647, "Si7": 1.665}, "bond_angles_degrees": [118.7], "iao_charge": -0.9, "iao_charge_in_the_clean_stack": -0.66}], "new_bonds_angstrom": {"Si4–C266": 1.86, "Si7–O252": 1.66, "Si7–C266": 1.91, "Si21–C266": 1.84, "C22–H164": 1.08, "C22–O213": 1.36, "Si38–C266": 1.87}, "broken_bonds_angstrom": {"Si4–O213": 2.76, "Si7–C22": 3.59, "Si7–H164": 3.49, "C8–O252": 2.64, "Si21–C22": 3.37, "C22–Si38": 4.59}, "largest_move_of_a_host_atom_angstrom": {"within 5 Å": 2.86, "beyond": 0.84}, "hirshfeld_spins": {"C22": 0.55, "O213": 0.14}, "hyperfine_couplings_MHz": [{"atom": "C22", "isotope": "C-13", "isotropic": 78.3, "principal_values": [6.5, 8.5, 219.9]}, {"atom": "H164", "isotope": "H-1", "isotropic": -58.2, "principal_values": [-91.8, -57.2, -25.5]}, {"atom": "O213", "isotope": "O-17", "isotropic": -22.1, "principal_values": [-66.8, -1.0, 1.6]}, {"atom": "Si191", "isotope": "Si-29", "isotropic": -35.5, "principal_values": [-41.5, -32.8, -32.3]}], "localised_orbitals": [{"eV": 1.28, "spin": "up", "filling": 1.0, "share_on_the_near_atoms": 0.68, "largest_shares": {"C22": 0.27, "C8": 0.23, "O213": 0.1}}, {"eV": 1.41, "spin": "down", "filling": 1.0, "share_on_the_near_atoms": 0.71, "largest_shares": {"C8": 0.54}}, {"eV": 1.51, "spin": "up", "filling": 1.0, "share_on_the_near_atoms": 0.71, "largest_shares": {"C8": 0.31, "C22": 0.23, "O213": 0.07, "O252": 0.05}}], "included_correction_for_periodic_images_eV": 0.12, "near_atoms_angstrom": {"C266": [0.01, 0.01, -0.04], "Si21": [0.01, -1.83, 0.01], "Si38": [-0.01, 0.7, 1.7], "Si4": [-1.55, 0.58, -0.89], "Si7": [1.47, 0.86, -0.94], "O252": [1.13, 0.76, -2.57], "O224": [0.02, -2.52, -1.48], "C22": [-1.56, -0.24, -2.52], "C54": [1.53, 0.07, 2.59], "C48": [-1.56, 0.06, 2.57], "C31": [-1.57, -2.44, 0.83], "C32": [1.55, -2.45, 0.85], "C6": [-1.41, 2.47, -1.01], "C10": [3.02, 0.04, -0.17], "H164": [-0.83, -0.98, -2.82], "C40": [-0.02, 2.59, 1.75], "C8": [1.55, 2.62, -0.76], "C16": [-3.17, 0.03, -0.13], "Si23": [0.06, 3.22, -0.04], "Si168": [0.23, 1.95, -3.26], "O213": [-2.48, 0.12, -3.45], "Si11": [3.04, 3.24, -0.05], "Si191": [-1.74, 0.36, -4.89]}}, "change of HSE06's formation energy in a cell of twice the area, eV": -0.15, "higher_forms_without_the_electronic_search": {"r²SCAN": [{"eV_higher": 0.59, "net_spin_moment_mu_B": 1, "new_bonds_angstrom": {"Si4–C266": 1.88, "Si7–O252": 1.63, "Si7–C266": 1.9, "Si21–C266": 1.85, "C22–H164": 1.09, "C22–Si168": 2.01, "C22–O213": 1.45, "Si38–C266": 1.87}, "broken_bonds_angstrom": {"Si4–O213": 2.76, "Si7–C22": 3.26, "Si7–H164": 3.21, "C8–O252": 2.62, "Si21–C22": 3.55, "C22–Si38": 4.55}}, {"eV_higher": 0.97, "net_spin_moment_mu_B": 1, "new_bonds_angstrom": {"Si4–C266": 1.91, "Si7–C266": 1.9, "Si21–C266": 1.84, "C22–H164": 1.08, "C22–Si168": 1.89, "Si38–C266": 1.9}, "broken_bonds_angstrom": {"Si4–C22": 3.4, "Si7–H164": 2.61, "Si21–C22": 3.94, "C22–Si38": 4.6}}, {"eV_higher": 1.12, "net_spin_moment_mu_B": 1, "new_bonds_angstrom": {"Si4–C266": 1.94, "Si7–O252": 1.66, "Si21–C266": 1.79, "C22–H164": 1.09, "C22–C266": 1.56, "Si38–C266": 1.83}, "broken_bonds_angstrom": {"Si7–H164": 2.4, "C8–O252": 2.53, "Si21–C22": 2.58, "C22–Si38": 3.14}}, {"eV_higher": 2.05, "net_spin_moment_mu_B": 1, "new_bonds_angstrom": {"Si4–C266": 1.88, "Si7–C266": 1.9, "Si9–C22": 2.03, "Si21–C266": 1.85, "C22–H164": 1.08, "Si38–C266": 1.88}, "broken_bonds_angstrom": {"Si4–C22": 3.9, "Si7–H164": 2.71, "Si21–C22": 2.92, "C22–Si38": 4.38}}, {"eV_higher": 2.79, "net_spin_moment_mu_B": 1, "new_bonds_angstrom": {"Si4–C266": 1.99, "Si7–C266": 2.01, "Si21–C266": 1.8, "C22–H164": 1.08, "C22–C266": 1.71, "Si38–C266": 1.87}, "broken_bonds_angstrom": {"Si7–H164": 2.49, "Si21–C22": 2.79, "C22–Si38": 3.31}}, {"eV_higher": 3.14, "net_spin_moment_mu_B": 1, "new_bonds_angstrom": {"Si4–C266": 1.96, "Si21–C266": 1.81, "C22–C266": 1.5, "Si38–C266": 1.8}, "broken_bonds_angstrom": {"Si21–C22": 2.52, "C22–Si38": 3.07}}, {"eV_higher": 3.2, "net_spin_moment_mu_B": 1, "new_bonds_angstrom": {"Si7–C266": 1.89, "Si21–C266": 1.8, "C22–C266": 1.5, "Si38–C266": 1.81}, "broken_bonds_angstrom": {"Si21–C22": 2.56, "C22–Si38": 3.05}}, {"eV_higher": 3.43, "net_spin_moment_mu_B": 1, "new_bonds_angstrom": {"Si21–C266": 1.84, "C22–C266": 1.47, "Si38–C266": 1.71}, "broken_bonds_angstrom": {"C22–Si38": 3.11}}, {"eV_higher": 3.5, "net_spin_moment_mu_B": 1, "new_bonds_angstrom": {"Si4–C266": 1.94, "C22–C266": 1.46, "Si38–C266": 1.71}, "broken_bonds_angstrom": {"C22–Si38": 3.04}}]}}, {"charge": "−2", "formation_energy_eV": {"HSE06": 7.53, "HISS": 8.43, "r²SCAN": 6.6}, "in_HSE06": {"net_spin_moment_mu_B": 0, "atoms": [{"atom": "C266", "bonds_angstrom": {"Si21": 1.842, "Si38": 1.863, "Si4": 1.873, "Si7": 1.934}, "bond_angles_degrees": [106.0, 107.3, 107.8, 109.0, 109.9, 116.5], "iao_charge": -1.1}, {"atom": "Si4", "bonds_angstrom": {"C22": 1.806, "C266": 1.873, "C16": 1.892, "C6": 1.9}, "bond_angles_degrees": [102.1, 103.4, 107.0, 112.4, 115.2, 115.4], "iao_charge": 1.02, "iao_charge_in_the_clean_stack": 1.28}, {"atom": "O213", "bonds_angstrom": {"C22": 1.444, "Si191": 1.617}, "bond_angles_degrees": [103.6], "iao_charge": -0.68, "iao_charge_in_the_clean_stack": -0.89}, {"atom": "Si7", "bonds_angstrom": {"O252": 1.636, "C8": 1.774, "C10": 1.93, "C266": 1.934}, "bond_angles_degrees": [102.7, 103.2, 108.8, 110.3, 111.9, 120.1], "iao_charge": 1.27, "iao_charge_in_the_clean_stack": 0.9}, {"atom": "C22", "bonds_angstrom": {"H164": 1.09, "O213": 1.444, "Si4": 1.806, "Si168": 2.003}, "bond_angles_degrees": [101.8, 108.0, 109.1, 110.0, 110.8, 116.5], "iao_charge": -0.56, "iao_charge_in_the_clean_stack": -1.09}, {"atom": "H164", "bonds_angstrom": {"C22": 1.09}, "iao_charge": 0.17, "iao_charge_in_the_clean_stack": -0.08}, {"atom": "C8", "bonds_angstrom": {"Si11": 1.74, "Si23": 1.755, "Si7": 1.774}, "bond_angles_degrees": [112.0, 116.6, 118.0], "iao_charge": -1.26, "iao_charge_in_the_clean_stack": -0.58}, {"atom": "O252", "bonds_angstrom": {"Si7": 1.636, "Si168": 1.705}, "bond_angles_degrees": [117.0], "iao_charge": -0.91, "iao_charge_in_the_clean_stack": -0.66}], "new_bonds_angstrom": {"Si4–C266": 1.87, "Si7–O252": 1.64, "Si7–C266": 1.93, "Si21–C266": 1.84, "C22–H164": 1.09, "C22–Si168": 2.0, "C22–O213": 1.44, "Si38–C266": 1.86}, "broken_bonds_angstrom": {"Si4–O213": 2.77, "Si7–C22": 3.29, "Si7–H164": 3.25, "C8–O252": 2.67, "Si21–C22": 3.53, "C22–Si38": 4.53}, "largest_move_of_a_host_atom_angstrom": {"within 5 Å": 2.81, "beyond": 0.96}, "localised_orbitals": [{"eV": 2.19, "spin": "both", "filling": 1.0, "share_on_the_near_atoms": 0.71, "largest_shares": {"C8": 0.53}}], "included_correction_for_periodic_images_eV": 0.45, "near_atoms_angstrom": {"C266": [0.03, 0.05, -0.06], "Si21": [0.02, -1.79, -0.01], "Si38": [0.02, 0.72, 1.68], "Si4": [-1.52, 0.65, -0.92], "Si7": [1.51, 0.88, -0.98], "H164": [-0.7, -0.75, -2.71], "O224": [0.03, -2.5, -1.49], "C22": [-1.24, 0.19, -2.64], "C31": [-1.55, -2.42, 0.82], "C48": [-1.54, 0.08, 2.56], "C32": [1.56, -2.43, 0.84], "O252": [1.3, 0.78, -2.6], "C54": [1.55, 0.09, 2.59], "C10": [3.05, 0.06, -0.16], "C6": [-1.42, 2.55, -0.99], "C8": [1.58, 2.63, -0.69], "C16": [-3.14, 0.04, -0.17], "C40": [0.0, 2.61, 1.76], "Si23": [0.07, 3.25, -0.04], "Si168": [-0.01, 1.65, -3.26], "O213": [-2.41, 0.17, -3.5], "Si11": [3.06, 3.26, -0.04], "Si191": [-1.79, 0.32, -4.99]}}, "change of HSE06's formation energy in a cell of twice the area, eV": 0.05, "higher_forms_without_the_electronic_search": {"r²SCAN": [{"eV_higher": 1.1, "net_spin_moment_mu_B": 0, "new_bonds_angstrom": {"Si4–C266": 1.91, "Si7–C266": 1.93, "Si21–C266": 1.82, "C22–H164": 1.08, "C22–Si168": 1.82, "Si38–C266": 1.87}, "broken_bonds_angstrom": {"Si4–C22": 3.3, "Si7–H164": 2.48, "Si21–C22": 3.94, "C22–Si38": 4.59}}, {"eV_higher": 3.35, "net_spin_moment_mu_B": 0, "new_bonds_angstrom": {"Si4–C266": 1.83, "Si7–Si38": 2.4, "Si7–C266": 2.16, "Si21–C266": 1.78, "C22–H164": 1.08, "C22–C266": 1.71, "Si38–C266": 1.94}, "broken_bonds_angstrom": {"Si7–H164": 2.52, "Si21–C22": 2.86, "C22–Si38": 3.19}}, {"eV_higher": 3.41, "net_spin_moment_mu_B": 0, "new_bonds_angstrom": {"Si4–C266": 2.08, "C22–C266": 1.49, "Si23–C266": 1.89, "Si38–C266": 1.7}, "broken_bonds_angstrom": {"C22–Si38": 2.98, "Si23–C24": 2.42}}, {"eV_higher": 3.47, "net_spin_moment_mu_B": 0, "new_bonds_angstrom": {"Si7–C266": 1.91, "Si21–C266": 1.84, "C22–C266": 1.56, "Si38–C266": 1.7}, "broken_bonds_angstrom": {"C22–Si38": 3.16}}]}}], "to_add_to_HSE06's_formation_energies_eV": {"with C from 4H-SiC that is in equilibrium with the element Si": 0.55}, "charges_tried_and_not_held": {"r²SCAN": {"+4": "a hole lay in the stack's own filled states, wholly or in part", "+3": "a hole lay in the stack's own filled states, wholly or in part"}}, "agreement_of_the_functionals": {"formation_energies_of_one_sign": "5 of 5"}, "run_times": ["r²SCAN relaxation in our DFT code, 73 runs (265 to 266 atoms): 40 to 867 s each on 16 vCPUs (AMD EPYC, AMD EPYC 9755, Intel Xeon, Intel Xeon 6975P-C, Intel Xeon Platinum 8375C, Intel Xeon Platinum 8488C).", "search of the defect's forms with the learned potential PET-MAD, 2 runs (266 atoms): 678 to 791 s each on 16 vCPUs (AMD EPYC).", "r²SCAN single point with a search for lower states in our DFT code, 10 runs (265 to 266 atoms): 95 to 445 s each on 16 vCPUs (AMD EPYC, Intel Xeon).", "r²SCAN rough single points on the proposed forms in our DFT code, 7 runs (266 atoms): 34 to 153 s each on 16 vCPUs (AMD EPYC, Intel Xeon).", "relaxations with a learned potential, and not DFT, 10 runs (266 atoms): 8 to 15 s each on one shared H100.", "HSE06 relaxation in our DFT code, 6 runs (265 to 266 atoms): 244 to 978 s each on 16 vCPUs (AMD EPYC, Intel Xeon).", "HSE06 single point with a search for lower states in our DFT code (265 atoms): 29 s on one H200.", "HSE06 single point with a search for lower states in our DFT code, 10 runs (266 atoms): 29 to 43 s each on one H100.", "HISS single point with a search for lower states in our DFT code, 6 runs (265 to 266 atoms): 44 to 60 s each on one H100.", "TASK single point with a search for lower states in our DFT code, 5 runs (266 atoms): 11 to 14 s each on one H100.", "TASK single point with a search for lower states in our DFT code (265 atoms): 78 s on 16 vCPUs (AMD EPYC).", "r²SCAN relaxation in our DFT code (265 atoms): 11 s on one H100.", "HSE06 relaxation in our DFT code, 6 runs (530 to 531 atoms): 26 to 65 s each on one H100."]}